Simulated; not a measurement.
{"formula": "Fe2SiO4", "space_group": "P-1", "property": "relaxed structure and ground state", "method": {"name": "vdW-DF2", "program": "VASP 6.6.1", "in_general": "The crystal is relaxed with density functional theory in VASP, a plane-wave PAW code, using vdW-DF2, a nonlocal van der Waals functional, with spin. DFT starts from a learned potential's guess (PET-MAD or PET-OMat) where that lies near the starting structure, and from the starting structure too where the guess goes far. A few collinear magnetic orders are tried wherever a moment survives, and the relaxation keeps the starting symmetry unless such an order lowers it. All this is at 0 K, for perfectly ordered crystals, without zero-point energy, spin–orbit coupling or a Hubbard U. VASP gives the energies, forces and stresses, and our own optimiser moves the atoms and the cell, with the stress corrected for the finite cutoff.", "caveats": ["This functional's exchange is a GGA's, which makes a magnetic insulator's gap far too narrow, or closes it. In our test rev-vdW-DF2 gave NiCl₂ 1.0 eV, where HSE06 gave 4.2.", "The ground state's runs didn't search the filling of the open d or f shell, so a state of lower energy, perhaps with a gap, may have been missed."]}, "notes": ["This functional's exchange is a GGA's, which makes a magnetic insulator's gap far too narrow, or closes it. In our test rev-vdW-DF2 gave NiCl₂ 1.0 eV, where HSE06 gave 4.2."], "structure": {"cell": {"a": 4.925, "b": 6.189, "c": 10.958, "alpha": 86.49, "beta": 89.26, "gamma": 89.08}, "sites": [["Fe", "1a", 0, 0, 0], ["Fe", "1c", 0, 0.5, 0], ["Fe", "1f", 0.5, 0, 0.5], ["Fe", "1h", 0.5, 0.5, 0.5], ["Fe", "2i", 0.0175, 0.2266, 0.7117], ["Fe", "2i", 0.4779, 0.222, 0.2128], ["Si", "2i", 0.0643, 0.7352, 0.6004], ["Si", "2i", 0.4369, 0.7307, 0.1017], ["O", "2i", 0.2024, 0.4947, 0.6435], ["O", "2i", 0.2063, 0.7798, 0.4606], ["O", "2i", 0.2068, 0.9216, 0.682], ["O", "2i", 0.23, 0.2703, 0.9026], ["O", "2i", 0.2676, 0.2566, 0.3994], ["O", "2i", 0.2926, 0.7788, 0.9634], ["O", "2i", 0.295, 0.9225, 0.1831], ["O", "2i", 0.3031, 0.4965, 0.1501]], "relaxed_in": "vdW-DF2", "starting_structure": "a measured one from the Crystallography Open Database", "before_relaxation": {"space_group": "Pnma", "cell": {"a": 10.471, "b": 6.086, "c": 4.818}, "sites": [["Fe", "4a", 0, 0, 0], ["Fe", "4c", 0.22, 0.25, 0.4853], ["Si", "4c", 0.4025, 0.25, 0.9292], ["O", "4c", 0.0471, 0.25, 0.7076], ["O", "4c", 0.4072, 0.25, 0.2687], ["O", "8d", 0.1637, 0.5383, 0.2884]]}}, "values": {"volume_Å3_per_atom": 11.9, "density_g_per_cm3": 4.06, "formation_energy_eV_per_atom": -1.921, "band_gap_eV": 0.08, "least_direct_gap_eV": 0.1, "magnetic_order": "ferrimagnetic", "net_spin_moment_μB_per_formula_unit": 0.01, "largest_atomic_spin_moment_μB": 3.37}, "measured": ["The calculation began from the structure of COD 9000469 (Smyth, American Mineralogist 60, 1092, 1975)."], "notes_on_the_results": {"notes": ["Relaxed Fe₂SiO₄: space group P-1, 28 atoms in the primitive cell, 11.90 Å³ per atom, 4.06 g/cm³", "The crystal began in space group Pnma with 28 atoms in the primitive cell, and lost some of that symmetry.", "Neighbours: Fe1 has 6 O (2 at 2.03, 2 at 2.24 and 2 at 2.51 Å). Fe2 and Fe4 have 6 O at 2.13 to 2.28 Å [FeO₆ octahedron, angles 71 to 109°]. Fe3 has 6 O (2 at 2.07, 2 at 2.19 and 2 at 2.48 Å). Fe5 has 6 O (5 at 2.00 to 2.38 and 1 at 2.81 Å). Fe6 has 5 O at 1.98 to 2.30 Å. Si1 and Si2 have 4 O at 1.63 to 1.69 Å [SiO₄ tetrahedron, angles 101 to 115°]. O1 has 1 Si at 1.67 Å and 2 Fe at 2.00 and 2.13 Å. O2, O4, O5 and O6 have 1 Si at 1.63 to 1.69 Å and 3 Fe at 2.03 to 2.38 Å. O3 and O7 have 1 Si at 1.67 Å and 3 Fe (2 at 2.10 to 2.13 and 1 at 2.48 to 2.51 Å). O8 has 1 Si at 1.66 Å and 3 Fe (1 at 1.98, 1 at 2.23 and 1 at 2.81 Å). The shortest Fe–Si distance is 2.82 Å, Fe–Fe 3.09 Å and Si–Si 3.77 Å.", "Formation energy: −1.921 eV per atom, from ferromagnetic bcc Fe (space group Im-3m), Si (space group Fd-3m) and O₂ molecules.", "Magnetism: ferrimagnetic, with a net moment of 0.01 μB per formula unit (μ₀M = 0.002 T). Its opposed Fe moments are equal, as in an antiferromagnet, and it counts as ferrimagnetic only because no symmetry relates their sites. Spins are parallel out to 3.38 Å, and opposed in all of the Fe3–Fe5 pairs at 3.63 Å and in all of the Fe4–Fe5 pairs at 3.66 Å. The moments within atomic spheres, whose radii are about 0.4 of each atom's shortest bond and so grow with it, are Fe1 −3.22, Fe3 3.26, Fe4 3.37, Fe2 −3.34, Fe6 3.21, Fe5 −3.22, O6 −0.07, O2 0.05, O5 0.10, O4 −0.11, O3 0.03, O7 −0.03 μB.", "This is the lowest state found from 36 collinear starts. On the structure to which parallel spins first relaxed, rougher runs with fewer k-points give the states these energies in meV per Fe, by the share of Fe–Fe pairs that are opposed: this order (none at 3.09 Å, none at 3.42 Å, all at 3.67 Å and half at 5.93 Å), −36; half at 3.09 Å, 1/4 at 3.42 Å, 3/4 at 3.67 Å and 3/8 at 5.93 Å, −30; none at 3.09 Å, half at 3.42 Å, half at 3.67 Å and 3/4 at 5.93 Å, −28; none at 3.09 Å, half at 3.42 Å, half at 3.67 Å and 1/4 at 5.93 Å, −28; all at 3.09 Å, half at 3.42 Å, half at 3.67 Å and 1/4 at 5.93 Å, −27; parallel, 0. With each relaxed and with the full k-points, this state lies 33 meV per Fe below parallel spins. The list leaves out further states, from −27 up.", "Parallel spins gain 15.0 meV per Fe by a distortion that changes the crystal's symmetry, to which an opposed order led, and the comparison allows for that.", "Band gap (vdW-DF2): 0.08 eV, from the top of the valence bands at the zone-boundary point k = (0.5, 0, 0) in the minority spin to the bottom of the conduction bands at the zone-boundary point k = (0.5, 0, 0) in the other. The least direct gap within one spin is 0.10 eV, at the zone-boundary point k = (0.5, 0, 0). Here k is in the reciprocal axes of the conventional cell."]}, "run_times": {"this_calculation": ["The learned potential PET-OMat, first guess at the structure, which DFT may not use (28 atoms): 15 s on 4 vCPUs (AMD EPYC).", "VASP, vdW-DF2 single point, 46 runs: from 2.9 min (28 atoms, 48 k-points, light settings) to 39 min (28 atoms, 144 k-points, spin-polarised) on 32 vCPUs, summing to 8.7 h.", "The learned potential PET-OMat, finite-difference Hessian to precondition DFT's relaxation, 7 runs (28 atoms): 6 to 20 s each on 4 vCPUs, summing to 84 s.", "VASP, vdW-DF2 relaxation, 7 runs (28 atoms, spin-polarised): from 21 min (72 k-points, 5 steps) to 8.5 h (72 k-points, 16 steps) on 32 vCPUs, summing to 20 h.", "VASP, vdW-DF2 single point with band energies (28 atoms, 144 k-points, bands at 245 k-points, spin-polarised): 88 min on 32 vCPUs (AMD EPYC).", "Together these used 980 vCPU-hours."]}}